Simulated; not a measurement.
{"formula": "La3BiO7", "space_group": "Cmcm", "property": "orbital make-up of the electronic states", "method": {"name": "r²SCAN, with Löwdin's projections of the states", "program": "our DFT code", "known_error": "In our tests on 61 crystals, our DFT code and VASP agreed within 0.05 eV on a centre and 1 point on a share nine times in ten, but another choice of orbitals often changes a share by 10 to 60% of itself, and typically moves a centre by 0.1 eV, or by 0.3 for an early metal's d and 0.7 for a metal's p."}, "notes": ["Our DFT code projects the states on free atoms' orbitals, made orthogonal by Löwdin's method, and our own script averages over energy, so counts and shares are approximate.", "A shell's centre is the mean energy of the middle 80% of its filled states, over all its element's atoms, and its marks are the means around their 10% and 90% points. Its count includes its share of the bonds, so a formally empty shell has one too.", "What a shell has below the lowest energy that is counted, as in the 2s bands of N, O and F, is left out, so its count can be short.", "Energies are from the valence-band top, and states are counted down to −12 eV, or −17 for Bi 6s. A shell may have gaps between its marks, so its centre is a mean and needn't be a level. Weight in a distant band can pull a mark far out, and the centre too.", "The shares of the highest filled and the lowest empty state are means over any states that are degenerate with them. Those within 0.3 eV can differ, since a flatter band nearby can outweigh that state.", "The rest of the states lies in shells that aren't named, such as most elements' outer s, or in no orbital, as between the atoms. Most metals' empty p shells aren't projected on, so their neighbours' counts and shares take in part of that weight.", "The d shell of La is wide enough to take in part of the neighbours' states, so its weight in the filled states can be too high.", "The f shell of La is empty in the free atom, so its count is mixed in from other states, and its weight in the filled states depends much on the projection.", "r²SCAN puts the empty f levels of La too low, so their share of the lowest empty states can be too high.", "These states are calculated without spin–orbit coupling, which would split Bi 6p.", "The remaining notes are on the crystal's structure and ground state.", "The gap in r²SCAN is typically 20 to 30% too narrow, by our tests."], "structure": {"cell": {"a": 7.856, "b": 11.202, "c": 7.997}, "sites": [["La", "4a", 0, 0, 0], ["La", "8g", 0.2358, 0.2641, 0.25], ["Bi", "4b", 0, 0.5, 0], ["O", "4c", 0, 0.1348, 0.25], ["O", "4c", 0, 0.4314, 0.25], ["O", "4c", 0, 0.8719, 0.25], ["O", "16h", 0.198, 0.3763, 0.5275]], "relaxed_in": "r²SCAN", "starting_structure": "a calculated one from the Alexandria database"}, "values": {"filled_shells": {"La 5d": {"electrons_per_atom": 1.1, "centre_eV": -1.99, "lower_mark_eV": -3.4, "upper_mark_eV": -0.9}, "La 4f": {"electrons_per_atom": 0.2, "centre_eV": -1.05, "lower_mark_eV": -2.5, "upper_mark_eV": -0.3}, "Bi 6s": {"electrons_per_atom": 1.0, "centre_eV": -8.59, "lower_mark_eV": -10.4, "upper_mark_eV": -7.3}, "Bi 6p": {"electrons_per_atom": 1.1, "centre_eV": -3.9, "lower_mark_eV": -4.9, "upper_mark_eV": -2.8}, "O 2p": {"electrons_per_atom": 4.8, "centre_eV": -1.65, "lower_mark_eV": -3.6, "upper_mark_eV": -0.5}}, "shares_within_0.3_eV_of_the_valence_band_top_percent": {"O 2p": 87, "La 4f": 5, "La 5d": 2, "the rest": 5}, "shares_within_0.3_eV_of_the_conduction_band_bottom_percent": {"O 2p": 51, "Bi 6s": 27, "La 5d": 7, "La 4f": 3, "the rest": 13}, "shares_of_the_highest_filled_state_percent": {"O 2p": 89, "La 4f": 5, "La 5d": 1, "the rest": 5}, "shares_of_the_lowest_empty_state_percent": {"O 2p": 49, "Bi 6s": 25, "La 5d": 7, "La 4f": 2, "the rest": 17}}, "ground_state": {"method": "r²SCAN", "program": "our DFT code", "energy_above_hull_meV_per_atom": 0, "magnetic_order": "none"}, "run_times": {"this_property": ["Our DFT code, r²SCAN single point with density of states (22 atoms, 4×4×4 k-mesh, 567-point k-mesh for the density of states): 73 s on 16 vCPUs (AMD EPYC)."]}}